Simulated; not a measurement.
{"formula": "BaZn2", "space_group": "C2/c", "property": "core-level binding energy in X-ray photoemission", "of": {"line": "Zn 2p3/2"}, "method": {"name": "HSE06 without the valence electrons' spin–orbit coupling, with a core electron lifted to the Fermi level on one atom in a supercell of 36 atoms, and the valence electrons relaxed (ΔSCF)", "program": "dft", "known_error": "In our tests without moments, this calculation in HSE06 put 15 measured lines of elements past Ti too low by 0.4 to 2.8 eV, so only differences between one element's crystals should be set against measurements."}, "notes": ["The energies are the calculation's own, with no measured line to set their scale. In the supercell, the DFT code's search for a lower state of the electrons was off. Satellites, vibrations and surfaces are left out."], "structure": {"cell": {"a": 9.519, "b": 7.549, "c": 5.049, "beta": 121.59}, "sites": [["Ba", "4e", 0, 0.1859, 0.25], ["Zn", "8f", 0.1665, 0.4046, 0.9159]], "relaxed_in": "r²SCAN", "starting_structure": "a calculated one from the Materials Project"}, "values": {"binding_energy_from_the_fermi_level_eV": 1018.56, "counted_from": "the Fermi level"}, "ground_state": {"method": "r²SCAN", "program": "dft", "energy_above_hull_meV_per_atom": 25, "magnetic_order": "none"}, "notes_on_the_results": {"notes": ["The same calculation in plain r²SCAN gives 1023.84 eV. Part of that difference is the core's own, and alike in all of the element's crystals.", "The remaining notes are on the crystal's structure and ground state.", "The crystal's structure is within 0.1 Å of space group Imma."]}, "run_times": {"this_property": ["HSE06 single point (6 atoms, 6×6×6 k-mesh): 32 s on 16 vCPUs (AMD EPYC).", "HSE06 ΔSCF core-level binding energy from a ground state and a spin-polarised core-hole run (36 atoms, 36 k-points): 84 min on 32 vCPUs (Intel Xeon).", "r²SCAN single point (6 atoms, 6×6×6 k-mesh): 15 s on 4 vCPUs (AMD EPYC).", "r²SCAN ΔSCF core-level binding energy from a ground state and a spin-polarised core-hole run (36 atoms, 36 k-points): 5.4 min on 16 vCPUs (AMD EPYC).", "Together these used 47 vCPU-hours."]}}